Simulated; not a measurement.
{"molecule": "Pd(hfac)", "what": "The cross section and rate for the ionisation of (hexafluoroacetylacetonato)palladium by electrons, with its polarisability, in the gas", "formula": "C5HF6O2Pd", "ligands": {"hfac": "hexafluoroacetylacetonato"}, "about": "Each species is calculated as one molecule in vacuum, in its lowest form found. Molecules are chosen to fill series, and some have never been made.", "series": ["The ions of M(hfac), in the gas", "The ions of PdX, in the gas"], "method": {"structure": "The lowest form found of the neutral, a doublet, from starts that the learned potential OrbMol-v2 proposed. It was relaxed in ωB97X-D3(BJ), in PySCF.", "cross_section": "The binary-encounter-Bethe (BEB) model of Kim and Rudd (Phys. Rev. A 50, 3954), a formula with no fitted constant, on the binding and kinetic energies of Hartree–Fock orbitals from PySCF 2.15.1. Those are in def2-TZVP. The level with the largest share (78%) of the orbital that ωB97X-D3(BJ)'s ion lacks is moved to ωB97M-V's vertical ionisation energy, as is any that lies above that, and the others keep Hartree–Fock's energies, which are often too deep. The rates depend strongly on those levels, so they're rougher than the peak. It's the total over all the ions that a collision gives, but leaves out excitation followed by autoionisation. Orbitals of like energies are listed together. Atoms beyond Ne have that basis uncontracted, and SBKJC core potentials, after Huo and Kim (Chem. Phys. Lett. 319, 576). Ionisation from those cores is left out.", "on_G₀W₀'s_levels": "The same sum, on ωB97X-D3(BJ)'s orbitals in that basis, with their binding energies from PySCF's G₀W₀ (density-fitted, by analytic continuation), and with no level moved. Each estimates a band of the photoelectron spectrum, without spin–orbit coupling, though beyond about 20 eV a real band often breaks up into satellites. Levels that DFT puts deeper than 40 eV only keep DFT's energies, and are marked so. A level's make-up is Löwdin's, in the free atoms' orbitals. Each spin has levels of its own, which only roughly stand for the ion's multiplets.", "dipole_and_polarisability": "ωB97M-V without its VV10 term, in PySCF, with all electrons in x2c-TZVPPall and diffuse functions. The polarisability is the electronic part alone, from the dipole in small static fields."}, "checks_against_measurements": ["On 1 measured peak cross section of a transition metal's compound, BEB on Hartree–Fock's levels is off by 0.30 Å² (2.0%), but that is too few to judge. BEB on G₀W₀'s levels is off by 9.7%.", "The rates, and the cross sections away from the peak, aren't checked.", "On 23 measured first photoelectron bands of transition metals' compounds (mostly closed shells), G₀W₀ is off by a mean of 0.25 eV (2.6%) and at most 0.7 eV, which passes the limit of 5% that was set beforehand. Their deeper levels aren't checked.", "On 16 measured polarisabilities (of hydrides, halides, three metallocenes and OsO4), ωB97M-V is off by a mean of 0.31 Å³ (3.6%), which passes the limit of 6% that was set beforehand, as do its trends. It had no case like this one, so this counts as unchecked."], "doubts": ["Some of these results are doubtful; see the notes after them."], "vertical_ionisation_energy_eV": {"ωB97M-V": 9.36, "PBE0-D3(BJ)": 9.13, "r²SCAN-D4": 8.75, "B2GP-PLYP-D3(BJ)": 9.47}, "Hartree–Fock_orbitals_[binding_eV,kinetic_eV,electrons]": [[10.0, 42.7, 2], [11.5, 78.8, 2, "moved to the ionisation energy"], [12.3, 81.0, 2], [12.5, 79.2, 1], [12.9, 65.7, 1], [13.0, 82.7, 2], [13.3, 82.7, 2], [14.2, 67.7, 1], [14.6, 68.7, 1], [15.0, 76.0, 1], [15.6, 55.7, 2], [16.4, 48.6, 1], [16.4, 53.9, 3], [17.0, 70.1, 2], [17.9, 93.1, 5], [18.2, 71.1, 2], [18.3, 88.9, 6], [18.4, 76.7, 1], [18.8, 69.3, 1], [19.4, 82.3, 5], [19.6, 81.5, 3], [19.9, 69.5, 1], [20.6, 60.8, 2], [21.1, 66.1, 2], [22.6, 74.9, 8], [23.5, 60.2, 2], [24.7, 67.6, 2], [26.9, 69.4, 2], [28.1, 64.5, 2], [29.8, 49.8, 2], [38.5, 71.0, 4], [44.6, 105.1, 8], [47.2, 91.1, 4], [68.3, 70.4, 3], [69.6, 70.2, 1], [71.2, 70.4, 2], [108.7, 44.6, 2], [308.4, 436.0, 6], [313.4, 436.5, 4], [560.1, 794.4, 4], [716.9, 1013.4, 12]], "BEB_cross_section_Å²": {"10 eV": 0.0549, "12 eV": 0.45, "15 eV": 1.4, "20 eV": 3.84, "30 eV": 9.72, "50 eV": 16.4, "70 eV": 19.1, "100 eV": 20.3, "200 eV": 18.4, "500 eV": 12.0, "1000 eV": 7.61}, "its_peak": {"eV": 107, "Å²": 20.3}, "BEB_rate_coefficient_for_Maxwellian_electrons_m³_per_s": {"kT = 2 eV": {"value": 2.5e-16, "with_the_methods'_highest_and_lowest_ionisation_energies": [2.5e-16, 3e-16]}, "kT = 3 eV": {"value": 2.1e-15, "with_the_methods'_highest_and_lowest_ionisation_energies": [2.1e-15, 2.3e-15]}, "kT = 5 eV": {"value": 1.5e-14, "with_the_methods'_highest_and_lowest_ionisation_energies": [1.5e-14, 1.6e-14]}, "kT = 10 eV": {"value": 9.7e-14, "with_the_methods'_highest_and_lowest_ionisation_energies": [9.7e-14, 9.9e-14]}}, "on_G₀W₀'s_levels": {"G₀W₀_levels_[binding_eV,kinetic_eV,electrons,make-up]": [[9.5, 53.9, 2, "45% C 2p, 38% O 2p"], [9.5, 82.9, 1, "43% O 2p, 41% Pd 4d"], [9.8, 77.0, 1, "82% Pd 4d"], [10.3, 80.1, 2, "88% Pd 4d"], [10.6, 71.7, 1, "79% Pd 4d"], [10.7, 83.0, 2, "88% Pd 4d"], [11.0, 75.5, 1, "86% Pd 4d"], [11.0, 84.6, 1, "84% Pd 4d"], [11.4, 68.7, 1, "48% O 2p, 23% C 2p"], [12.2, 68.1, 1, "46% O 2p, 24% Pd 4d"], [12.5, 68.8, 1, "44% O 2p, 23% Pd 4d"], [12.6, 75.2, 1, "41% Pd 4d, 22% C 2p"], [14.1, 65.2, 2, "52% O 2p, 23% F 2p"], [14.7, 68.6, 2, "44% F 2p, 24% C 2p"], [14.9, 77.0, 3, "55% F 2p, 26% O 2p"], [15.1, 78.7, 1, "66% F 2p"], [15.4, 95.9, 4, "99% F 2p"], [15.9, 86.7, 6, "86% F 2p"], [16.0, 66.6, 3, "51% F 2p, 24% C 2p"], [16.3, 67.3, 1, "55% F 2p"], [16.9, 84.9, 2, "94% F 2p"], [17.0, 79.2, 6, "85% F 2p"], [17.2, 62.6, 2, "47% O 2p, 24% C 2p"], [18.2, 57.2, 2, "40% O 2p"], [18.5, 62.6, 2, "38% C 2p, 37% F 2p"], [20.4, 76.0, 8, "71% F 2p"], [20.9, 60.0, 2, "43% F 2p, 40% C 2p"], [22.0, 70.9, 2, "47% F 2p, 24% C 2p"], [23.7, 71.4, 2, "36% F 2p, 22% C 2s"], [24.6, 65.0, 2, "30% C 2p, 26% C 2s"], [25.5, 50.7, 2, "48% C 2s, 31% C 2p"], [32.6, 72.0, 4, "57% O 2s"], [38.2, 105.4, 8, "82% F 2s"], [41.0, 89.4, 4, "68% F 2s, 20% C 2s"], [60.3, 70.8, 4, "100% Pd 4p", "DFT's"], [61.6, 70.8, 2, "100% Pd 4p", "DFT's"], [96.0, 45.3, 2, "100% Pd 4s", "DFT's"], [282.1, 435.4, 6, "99% C 1s", "DFT's"], [286.8, 435.9, 4, "100% C 1s", "DFT's"], [524.0, 793.8, 4, "100% O 1s", "DFT's"], [675.0, 1012.8, 12, "100% F 1s", "DFT's"]], "BEB_cross_section_Å²": {"10 eV": 0.0724, "12 eV": 0.759, "15 eV": 2.26, "20 eV": 6.05, "30 eV": 13.3, "50 eV": 20.7, "70 eV": 23.6, "100 eV": 24.6, "200 eV": 21.8, "500 eV": 14.0, "1000 eV": 8.85}, "its_peak": {"eV": 100, "Å²": 24.6}, "BEB_rate_coefficient_for_Maxwellian_electrons_m³_per_s": {"kT = 2 eV": 4e-16, "kT = 3 eV": 3.3e-15, "kT = 5 eV": 2.3e-14, "kT = 10 eV": 1.3e-13}, "agreement": "Its first level, at 9.46 eV, is 1% above ωB97M-V's vertical ionisation energy without its spin–orbit shift. Its peak is 21% above that on Hartree–Fock's levels, and its rate at kT = 3 eV is 57% above theirs."}, "in_ωB97M-V": {"dipole_moment_D": 3.37, "mean_polarisability_Å³": 14.9}, "atoms_in_ωB97X-D3(BJ)_Å": "Pd 0.000 0.000 0.000; F 1.993 -0.024 4.315; C 1.780 1.186 3.774; F 2.951 1.650 3.313; F 1.371 2.007 4.755; C 0.761 1.068 2.613; O 1.183 0.337 1.683; C -0.458 1.756 2.738; C -1.498 1.755 1.795; C -2.768 2.582 2.119; F -3.846 1.784 2.123; F -2.707 3.197 3.311; F -2.950 3.525 1.181; O -1.580 1.177 0.683; H -0.609 2.338 3.644", "notes_on_the_results": {"doubts": ["In ωB97M-V, Pd(hfac)⁺ at the neutral's structure is a mixture of spins (⟨S²⟩ is 0.31, against 0.00 for a pure singlet), and no energy is corrected for that."]}, "run_times": ["ωB97X-D3(BJ) relaxations of a neutral species, with its vibrations, and its single points in four functionals and with spin–orbit coupling, and its ions at that structure, its Hartree–Fock orbitals and its dipole in small fields, in PySCF (15 atoms): 2,769 s on 16 vCPUs (Intel Xeon).", "ωB97X-D3(BJ) single points of a neutral and its cation, with the neutral's Hartree–Fock orbitals and G0W0 levels, in PySCF (15 atoms): 1,443 s on 16 vCPUs (AMD EPYC)."]}